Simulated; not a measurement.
{"property": "capture of carriers at a defect's level", "host": "α-Al₂O₃", "formula": "Al2O3", "space_group": "R-3c", "defect": "Zn on a site of Al next to a vacancy of Al", "symbol": "Zn_Al–v_Al", "level": "(+1/0)", "series": ["Capture at the levels of Zn_Al–v_Al in α-Al₂O₃", "Capture at the (+1/0) level of Zn_Al in α-Al₂O₃, alone and with a neighbouring defect", "Capture at the (+1/0) level of v_Al in α-Al₂O₃, alone and with a neighbouring defect"], "method": "Every value is calculated by DFT, and not measured, in our plane-wave PAW DFT code. Each is under its method's name: the screened hybrid HSE06; DD-r²SCAN, which is r²SCAN with a share of 1/ε∞ = 0.322 of unscreened exact exchange; the middle-range hybrid HISS; or plain r²SCAN, whose gap is too narrow. The cell has 190 sites, on r²SCAN's lattice, with one mean-value k-point and smooth cutoffs centred on 510 eV (HSE06 and HISS) and 540 eV (DD-r²SCAN and r²SCAN). Each charge's start came from a search of many sites, shapes and spins in r²SCAN and HSE06, on an earlier build. HSE06 relaxed those starts. To find two states that a downhill path joins, one charge's structure is then given the other charge and relaxed. Each method relaxed both states at those spins, and followed each along the line through the minima, with closed shells kept unpolarised. Lower electronic states were searched for at both minima's structures, and not at the other points. The points take a looser SCF tolerance than the default, which moved a test's energy by under 0.2 meV. Where the carrier leaves its orbital on the defect, the difference of the two curves is extended as a straight line. Levels have Kumagai and Oba's correction (Phys. Rev. B 89, 195205), and count from that method's own band edges. The ions beyond the cell are added, as a second vibration that a point charge displaces, to the relaxation energies, Huang–Rhys factors, light, barriers and cross-sections. Cross-sections follow Alkauskas, Yan and Van de Walle (Phys. Rev. B 90, 075202), on each method's anharmonic curves. All take HSE06's electron–phonon coupling with the bands within 26 meV of the edge, uncorrected for the cell's charge, and a point charge's Sommerfeld factor at HSE06's harmonic mean mass. That analysis is by our own code. There is no spin–orbit coupling, dispersion term, vibrational entropy or narrowing of the gap by vibrations.", "lab_check": {"result": "This kind missed most of the marks that were set before it was compared with measurements. Only its levels passed. The figures are HSE06's, mostly for Si, Ge and GaN, and no gate oxide or silicon nitride was checked.", "levels": "Passed in HSE06 and DD-r²SCAN, and missed in the other two. 55 of 57 were found, and missed by 0.13 eV on average (10% of the gap), and by up to 0.67. DD-r²SCAN's missed by 0.13, HISS's by 0.18 and r²SCAN's by 0.28. Differences within a host missed by 0.14 eV, which is 90% of their mean size, though those over 0.2 eV had the right sign in 93% of pairs. The only three in oxides (Ga₂O₃ and ZnO) were all about 0.4 eV too shallow (34 to 71% of their depth). HSE06's gaps of GaN and AlN are 8% too narrow, and the other hybrids' 5 to 16% too wide. Oxides' gaps may be further off.", "relaxation_energies": "Missed. 20 were too large by 0.17 eV on average (53% of the measured mean), as an offset and not a factor, and the other hybrids' were larger still. In GaN about 0.07 eV of that comes from how the measured ones are defined. Changes within a host were good to 28%, and those over 0.1 eV had the right sign in 96% of pairs. Ten phonon energies were 37% too low, largely as they leave out the ions beyond the cell.", "light": "Missed. All 16 energies were too low, by 0.45 eV on average (17%; DD-r²SCAN's missed by 12% and HISS's by 11%) and by up to 1.3 in ZnO, though changes over 0.2 eV within a host all had the right sign. Ten widths in GaN were within 11% on average, but their order was unreliable.", "cross_sections": "Missed badly. 30 of 44 got a value. The 16 that release under three times their relaxation energy were off by a median factor of 10, and by up to 10⁵. The other 14 were off by a median factor of about 6,000, and by up to 10¹⁰ or more, nearly all too low, as were all 7 at attractive centres.", "barriers": "Missed. The cross-sections' own had a value for only 11, which missed by 0.02 eV on average, or as much as their size. Of the 16 classical barriers on the curves, 8 were under 0.1 eV, and the rest were 0.12 to 2.3 eV. So a high barrier or a small cross-section here doesn't show that the real capture is slow."}, "known_error": "A random sample, of 69 levels of 25 defects, was repeated in HSE06 in a cell about twice as large, at one k-point. In gaps over 2 eV the levels moved by 0.3% of the gap on average, the relaxation energies by 1.5% of their mean and the barriers by 5% of theirs. In narrower gaps those were 1.3%, 7% and 27%, the last mostly in a few cases. Cross-sections typically moved under twofold, but at worst by over 10⁵ (in Ge). By the later, fuller set of those repeats, about one in nine distances between the minima, and one in seven Huang–Rhys factors, moved by 10% or more. Searching 26 crossings in all coordinates changed their barriers by about 20% of their mean, and lowered 5 by over 0.1 eV. In a small cell, VASP's HSE06 repeated 172 sums of the two relaxation energies to 0.3% of their mean in the wider gaps, and to 0.5% in the narrower. In one more it ended in another electronic state, and was 55% higher. A barrier that rests on an extended curve is rough. Searching 61 defects again, with three times the random moves, found a lower state at 7 of their 183 stable charges (4%).", "definitions": "Q is the mass-weighted distance along the straight line from the higher charge's minimum (x = 0) to the lower's (x = 1). A charge's relaxation energy is its energy at the other's structure above its own minimum. Its phonon energy is from the cell's curvature along Q about that minimum, and its Huang–Rhys factor counts the phonons in its relaxation. A barrier on the curves is the least classical energy at which the two states meet, with the carrier at its band's edge. Tunnelling or a crossing off the line can make a real activation energy far lower, and a repulsive centre's field adds to it. Marcus's is (released − λ)²/4λ, for the mean relaxation energy λ, where the two are within twofold. A capture is inverted if it releases more than the final charge's relaxation energy. Light's energies are vertical ones, between the level and that band's edge. They're given where they lie in the gap and both charges keep the carrier on the defect, and don't show that it glows. A width is at half height, for a Gaussian. It takes one vibration along the line for all those in the cell, and so is narrower than they would give wherever soft and stiff ones both take part. A cross-section is for direct capture by many phonons alone, into one final structure, and is the coefficient over √(3kT/m), with the density-of-states mass. It leaves out capture through excited or hydrogen-like states, other vibrations, Auger capture and light, so a real one can be far larger. The carrier is taken to be in its band, though many oxides trap holes by themselves. A host's atom between the sites, with an empty site beside it, has sometimes just swung aside by about 1 Å, with its bonds whole. A small v is a vacancy.", "notes_with_values_in_HSE06_unless_they_name_another_method": ["Some of these results are doubtful; see the notes after them."], "band_gap_eV": {"HSE06": 8.11, "DD-r²SCAN": 10.15, "HISS": 9.45, "r²SCAN": 7.15}, "level_above_valence_band_eV": {"HSE06": 0.83, "DD-r²SCAN": 1.95, "HISS": 1.39, "r²SCAN": 0.29}, "distance_between_the_minima_u½Å": {"HSE06": 1.71, "DD-r²SCAN": 1.78, "HISS": 1.78, "r²SCAN": 0.82}, "longest_move_of_an_atom_Å": {"HSE06": 0.2, "DD-r²SCAN": 0.19, "HISS": 0.19, "r²SCAN": 0.05}, "part_of_each_relaxation_energy_from_ions_beyond_the_cell_eV": 0.39, "states": [{"charge": 1, "net_spin_μB": 5, "structure_in_HSE06": "One Zn lies on a 6-fold site of Al, with 5 O at 1.90 to 2.23 Å. A 6-fold site of Al is empty, 3.68 Å from the Zn.", "relaxation_energy_eV": {"HSE06": 0.98, "DD-r²SCAN": 1.56, "HISS": 1.54, "r²SCAN": 0.54}, "phonon_energy_meV": {"HSE06": 51, "DD-r²SCAN": 57, "HISS": 57, "r²SCAN": 44}, "Huang_Rhys_factor": {"HSE06": 15.0, "DD-r²SCAN": 24.0, "HISS": 24.0, "r²SCAN": 6.9}}, {"charge": 0, "net_spin_μB": 4, "structure_in_HSE06": "One Zn lies on a 6-fold site of Al, with 6 O at 1.91 to 2.28 Å. A 6-fold site of Al is empty, 3.65 Å from the Zn.", "relaxation_energy_eV": {"HSE06": 1.26, "DD-r²SCAN": 1.59, "HISS": 1.59, "r²SCAN": 0.57}, "phonon_energy_meV": {"HSE06": 51, "DD-r²SCAN": 59, "HISS": 59, "r²SCAN": 49}, "Huang_Rhys_factor": {"HSE06": 21.0, "DD-r²SCAN": 24.0, "HISS": 24.0, "r²SCAN": 7.3}}], "electron_capture": {"reaction": "Zn_Al–v_Al(+1) + e⁻ → Zn_Al–v_Al(0)", "centre": "attractive", "energy_released_eV": {"HSE06": 7.29, "DD-r²SCAN": 8.2, "HISS": 8.05, "r²SCAN": 6.86}, "barrier_rests_on_an_extended_curve_in": "HSE06, DD-r²SCAN, HISS and r²SCAN", "barrier_on_the_curves_eV": {"HSE06": "over 2.5", "DD-r²SCAN": "over 2.5", "HISS": "over 2.5", "r²SCAN": "over 2.5"}, "Marcus's_barrier_eV": {"HSE06": "over 2.5", "DD-r²SCAN": "over 2.5", "HISS": "over 2.5", "r²SCAN": "over 2.5"}, "emitted_light_eV": {"HSE06": 6.02, "DD-r²SCAN": 6.61, "HISS": 6.46, "r²SCAN": 6.29}, "its_width_at_0_K_eV": {"HSE06": 0.66, "DD-r²SCAN": 0.74, "HISS": 0.74, "r²SCAN": 0.53}, "absorbed_light_that_frees_the_carrier_eV": {"DD-r²SCAN": 9.76}, "doubts_on_the_cross_section": "In HSE06 the capture releases over three times its relaxation energy, where one vibration gives far too little, and other routes usually take over. The coupling along the line is very weak, as it is where symmetry forbids it, so other vibrations, or a band just past the edge, may carry the capture. The coupling was taken at a minimum beyond the stretch over which the curves follow one orbital, so it may be another orbital's. The coupling is that of one of several orbitals of nearly the same energy, so the carrier's own may differ. An attractive centre often captures much faster through its hydrogen-like states.", "direct_multiphonon_cross_section_at_300_K_cm²": {"HSE06": "under 1e-24", "DD-r²SCAN": "under 1e-24", "HISS": "under 1e-24"}, "in_HSE06": {"coupling_eV_per_u½Å": 0.0006, "coupling_taken_at": "Zn_Al–v_Al(0)", "Sommerfeld_factor_at_300_K": 10.0}}, "hole_capture": {"reaction": "Zn_Al–v_Al(0) + h⁺ → Zn_Al–v_Al(+1)", "centre": "neutral", "energy_released_eV": {"HSE06": 0.83, "DD-r²SCAN": 1.95, "HISS": 1.39, "r²SCAN": 0.29}, "barrier_rests_on_an_extended_curve_in": "HSE06 and DD-r²SCAN", "barrier_on_the_curves_eV": {"HSE06": 0.02, "DD-r²SCAN": 0.03, "HISS": 0.0, "r²SCAN": 0.03}, "Marcus's_barrier_eV": {"HSE06": 0.02, "DD-r²SCAN": 0.02, "HISS": 0.0, "r²SCAN": 0.03}, "emitted_light_eV": {"DD-r²SCAN": 0.39}, "absorbed_light_that_frees_the_carrier_eV": {"HSE06": 2.09, "DD-r²SCAN": 3.54, "HISS": 2.99, "r²SCAN": 0.87}, "no_cross_section": "No usable electron–phonon coupling was obtained."}, "agreement_between_methods": {"the_level_lies": {"in the gap's lower half": "HSE06, DD-r²SCAN, HISS and r²SCAN"}, "the_lower_barrier_on_the_curves_is": {"the hole's": "HSE06, DD-r²SCAN, HISS and r²SCAN"}, "the_electron's_capture_is": {"inverted": "HSE06, DD-r²SCAN, HISS and r²SCAN"}, "the_hole's_capture_is": {"not inverted": "HSE06, HISS and r²SCAN", "inverted": "DD-r²SCAN"}, "range_of_λ_among_the_hybrids_as_percent_of_its_mean": 32}, "atoms_in_HSE06": {"bonds_and_near_distances_that_change_most_Å_from_+1_to_0": ["O1–Zn1 2.484 → 2.279", "Al2–O14 1.940 → 2.072", "Al1–O8 2.012 → 1.881", "O7–O8 4.168 → 4.060", "O12–Al3 2.050 → 1.946", "Al2–O8 1.883 → 1.784", "O1–O7 3.222 → 3.125", "O1–O5 3.732 → 3.822", "Al1–O13 1.858 → 1.943"], "shortest_distances_between_a_vacancy's_neighbours_Å": ["O–O 2.56 → 2.61 (2.73 in the perfect crystal)", "O–O 2.63 → 2.63 (2.53 in the perfect crystal)", "O–O 2.67 → 2.71 (2.53 in the perfect crystal)", "O–O 2.74 → 2.65 (2.53 in the perfect crystal)", "O–O 2.67 → 2.72 (2.62 in the perfect crystal)", "O–O 2.80 → 2.80 (2.62 in the perfect crystal)"], "columns": "atom | place at x = 0, in Å from the defect's middle | move to x = 1, in Å | moments at x = 0 and 1, in μB | Bader charges likewise", "nearest_atoms": ["Zn1 | 1.21 -0.70 1.20 | -0.01 0.02 -0.03 | 0.01 0.05 | 1.37 1.39", "O1 | -0.45 -0.82 -0.65 | 0.09 0.08 0.16 | 0.90 0.73 | -0.89 -1.02", "O2 | 2.99 -0.79 1.85 | -0.01 0.00 0.00 | 0.00 0.01 | -1.63 -1.63", "O3 | 0.14 -2.16 1.83 | 0.01 0.01 -0.01 | 0.01 0.03 | -1.63 -1.62", "O4 | 0.36 0.94 1.78 | 0.01 0.01 0.02 | 0.03 0.03 | -1.61 -1.62", "O5 | -1.93 1.97 -2.63 | -0.02 0.03 0.00 | 0.05 0.04 | -1.66 -1.68", "O6 | -3.08 0.57 -0.33 | 0.00 0.01 0.00 | 0.73 0.73 | -1.04 -1.05", "O7 | -0.38 2.39 -0.34 | 0.00 -0.01 0.00 | 0.73 0.73 | -1.05 -1.05", "O8 | -2.02 -0.66 -2.67 | 0.10 0.03 0.07 | 0.72 0.11 | -1.06 -1.62", "O9 | 1.93 -1.97 -0.41 | -0.01 -0.01 0.00 | 0.01 0.04 | -1.67 -1.65", "O10 | 0.39 0.65 -2.72 | 0.02 0.00 0.01 | 0.75 0.74 | -1.03 -1.04", "O11 | 1.86 0.64 -0.46 | 0.01 0.00 0.01 | 0.03 0.03 | -1.66 -1.65", "Al1 | -1.22 0.76 -3.85 | -0.04 -0.07 0.09 | 0.02 0.01 | 2.59 2.59", "Al2 | -3.62 -0.70 -1.68 | 0.14 0.02 -0.07 | 0.02 0.01 | 2.59 2.59", "O12 | 0.43 -2.13 -2.49 | 0.04 -0.04 -0.05 | 0.09 0.00 | -1.66 -1.72", "O13 | -0.27 2.09 -4.72 | -0.01 -0.02 0.02 | 0.00 0.00 | -1.72 -1.72", "O14 | -5.03 -0.64 -0.35 | 0.02 0.00 0.00 | 0.13 0.13 | -1.63 -1.62", "O15 | -2.66 -2.03 -4.67 | -0.01 -0.04 -0.05 | 0.09 0.01 | -1.66 -1.72", "Al3 | 1.21 -3.44 -3.86 | -0.03 0.02 0.01 | 0.01 0.00 | 2.59 2.59"]}, "curves_in_HSE06": {"columns": "x | Q in u½Å | the cell's energy in eV above its own minimum, of Zn_Al–v_Al(+1) | of Zn_Al–v_Al(0). Brackets mark a point that the curve leaves out, as one charge's electrons are changing their state there or before it, and a dash one that wasn't obtained.", "points": ["-1.62 | -2.78 | 2.606 | –", "-1.20 | -2.05 | 1.405 | –", "-0.80 | -1.36 | 0.607 | –", "-0.40 | -0.68 | 0.150 | (1.256)", "0.00 | 0.00 | 0.000 | 0.869", "0.25 | 0.43 | 0.055 | 0.501", "0.50 | 0.86 | 0.212 | 0.226", "0.75 | 1.28 | 0.438 | 0.057", "1.00 | 1.71 | (0.587) | 0.000", "1.39 | 2.38 | (0.775) | 0.146", "1.79 | 3.07 | – | 0.610", "2.19 | 3.75 | – | 1.414", "2.59 | 4.43 | – | 2.618"]}, "host_crystal": {"primitive_cell_Å": ["-4.7596 0.0000 0.0000", "2.3798 -4.1219 0.0000", "-2.3798 1.3740 4.3321"], "supercell_matrix": [[-2, -3, -1], [0, 2, -1], [3, 0, -1]], "nearest_image_Å": 12.7, "means_over_directions_in_r²SCAN": {"optical_permittivity": 3.1, "static_permittivity": 10.1, "mean_longitudinal_optical_phonon_meV": 108}, "masses_of_one_band_and_valley_in_HSE06": {"electron": {"density_of_states": 0.38, "harmonic_mean": 0.38}, "hole": {"density_of_states": 2.1, "harmonic_mean": 0.9}}}, "notes_on_the_results": {"notes_with_values_in_HSE06_unless_they_name_another_method": ["The search for starts, in HSE06 or r²SCAN, met a state well under its own lowest Zn_Al–v_Al(+1), at this charge or another, in which the host had rearranged further or another defect had formed. That state wasn't taken as a start.", "The search for starts, in HSE06 or r²SCAN, met a state well under its own lowest Zn_Al–v_Al(0), at this charge or another, in which the host had rearranged further or another defect had formed. That state wasn't taken as a start.", "In the search for starts Zn_Al–v_Al(0) had another spin within 0.1 eV, so its spin is undecided.", "In HSE06 the carrier changes its orbital on the defect between the minima. The curves keep to one orbital, so barriers beyond that change are less sure.", "In HSE06, DD-r²SCAN and HISS a second electron changes its orbital between the two states, so a real capture probably passes through an excited state.", "In r²SCAN an atom ended over 0.25 Å from its start, so the values are for another structure than HSE06's."]}, "run_times": ["HSE06 relaxation and search for lower electronic states in our DFT code, 3 runs (189 atoms): 24 to 34 s each on one H100.", "HSE06 in our DFT code: both charges' relaxations, the points of both curves, and the searches for lower electronic states (189 atoms): 201 s on one H100.", "HSE06 relaxation of the perfect supercell, and band edges in the primitive cell, in our DFT code (190 atoms): 22 s on one H200.", "HSE06 electron–phonon couplings with the band edges in our DFT code (189 atoms): 86 s on one H100.", "DD-r²SCAN in our DFT code: both charges' relaxations, the points of both curves, and the searches for lower electronic states (189 atoms): 316 s on one H100.", "DD-r²SCAN relaxation of the perfect supercell, and band edges in the primitive cell, in our DFT code (190 atoms): 14 s on one H200.", "HISS in our DFT code: both charges' relaxations, the points of both curves, and the searches for lower electronic states (189 atoms): 295 s on one H100.", "HISS relaxation of the perfect supercell, and band edges in the primitive cell, in our DFT code (190 atoms): 28 s on one H200.", "r²SCAN in our DFT code: both charges' relaxations, the points of both curves, and the searches for lower electronic states (189 atoms): 711 s on 32 vCPUs (Intel Xeon 6975P-C).", "r²SCAN relaxation of the perfect supercell, and band edges in the primitive cell, in our DFT code (190 atoms): 12 s on 32 vCPUs (AMD EPYC)."]}